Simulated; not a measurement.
{"formula": "K2HF", "space_group": "R-3m", "property": "orbital make-up of the electronic states", "method": {"name": "r²SCAN, with Löwdin's projections of the states", "program": "our DFT code", "known_error": "In our tests on 61 crystals, our DFT code and VASP agreed within 0.05 eV on a centre and 1 point on a share nine times in ten, but another choice of orbitals often changes a share by 10 to 60% of itself, and typically moves a centre by 0.1 eV, or by 0.3 for an early metal's d and 0.7 for a metal's p."}, "notes": ["Our DFT code projects the states on free atoms' orbitals, made orthogonal by Löwdin's method, and our own script averages over energy, so counts and shares are approximate.", "A shell's centre is the mean energy of the middle 80% of its filled states, over all its element's atoms, and its marks are the means around their 10% and 90% points. Its count includes its share of the bonds, so a formally empty shell has one too.", "What a shell has below the lowest energy that is counted, as in the 2s bands of N, O and F, is left out, so its count can be short.", "Energies are from the valence-band top, and states are counted down to −12 eV, or −17 for K 3p. A shell may have gaps between its marks, so its centre is a mean and needn't be a level. Weight in a distant band can pull a mark far out, and the centre too.", "The shares of the highest filled and the lowest empty state are means over any states that are degenerate with them. Those within 0.3 eV can differ, since a flatter band nearby can outweigh that state.", "The remaining notes are on the crystal's structure and ground state.", "The gap in r²SCAN is typically 20 to 30% too narrow, by our tests."], "caution": "Some of these results are doubtful; see the notes after them.", "values": {"filled_shells": {"K 3p": {"electrons_per_atom": 6.0, "centre_eV": -12.72, "lower_mark_eV": -12.9, "upper_mark_eV": -12.6}, "H 1s": {"electrons_per_atom": 1.6, "centre_eV": -0.27, "lower_mark_eV": -0.7, "upper_mark_eV": -0.1}, "F 2p": {"electrons_per_atom": 5.8, "centre_eV": -3.25, "lower_mark_eV": -3.4, "upper_mark_eV": -3.2}}, "shares_within_0.3_eV_of_the_valence_band_top_percent": {"H 1s": 88, "the rest": 11}, "shares_within_0.3_eV_of_the_conduction_band_bottom_percent": {"F 2p": 1, "H 1s": 1, "the rest": 99}, "shares_of_the_highest_filled_state_percent": {"H 1s": 94, "the rest": 6}, "shares_of_the_lowest_empty_state_percent": {"the rest": 100}}, "structure": {"cell": {"a": 3.861, "c": 18.922}, "sites": [["K", "6c", 0, 0, 0.2459], ["H", "3a", 0, 0, 0], ["F", "3b", 0, 0, 0.5]], "relaxed_in": "r²SCAN", "starting_structure": "a calculated one from the Alexandria database"}, "ground_state": {"method": "r²SCAN", "program": "our DFT code", "energy_above_hull_meV_per_atom": 5, "magnetic_order": "none"}, "notes_on_the_results": {"notes": ["The highest energy at which K 3p holds most of the states is −12.55 eV, and the next band begins 9.10 eV above that.", "The rest of the states lies in shells that aren't named, such as most elements' outer s, or in no orbital, as between the atoms. At the conduction-band bottom it is so large that the named shells are a poor description. Most metals' empty p shells aren't projected on, so their neighbours' counts and shares take in part of that weight."]}, "run_times": {"this_property": ["Our DFT code, r²SCAN single point with density of states (4 atoms, 8×8×8 k-mesh, 17×17×17 k-mesh for the density of states): 19 s on 4 vCPUs (Intel Xeon)."]}}